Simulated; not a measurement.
{"formula": "C4H8Cl2NpO3", "space_group": "C2/c", "property": "dielectric response", "method": {"name": "r²SCAN+rVV10 finite displacements for the vibrations and the Born charges, by forces and Berry phases, and HSE06 perturbation theory for the electronic permittivity, at 0 K, in its magnetic order", "program": "dft", "known_error": "In our tests of this method on magnetic insulators in which HSE06 gave a value, most of them with a U, the electronic permittivity was typically 5% from the measured one (12 crystals, whose mean errors reached 10%), and the static one typically 7% (15, many measured at room temperature, whose mean errors reached 21%), but no tested crystal was molecular or hydrogen-bonded or was made of layers or chains."}, "notes": ["Perturbation theory here doesn't take r²SCAN with spin, so the electronic permittivity is HSE06's, on the same structure.", "Harmonic stretches of bonds to H lie several per cent above the real ones.", "Any group that turns in the real crystal, and would add to the static permittivity, is held here in one orientation.", "The indices and the reflectance, at normal incidence, hold well below the gap and above the vibrations, and the polarisability is by Clausius and Mossotti's relation. A single permittivity is a mean over directions, and the single index and the reflectance follow from the mean electronic permittivity. The principal indices are listed lowest first, and the birefringence is their spread.", "Tensors have x along a and y in the plane of a and b, and a Born tensor is that of the atom at its site's listed position, with a row for each direction of the field. An element's sites are numbered in the structure's order.", "The listed frequencies are harmonic, at Γ and transverse, with each degenerate set given once. Stability away from Γ wasn't calculated.", "The values leave out spin–orbit coupling.", "The remaining notes are on the crystal's structure and ground state.", "A partly filled 5f shell has several states in r²SCAN, and a calculation can end in one that is up to 0.1 eV per atom above the lowest, with another gap and another ranking of the magnetic orders.", "The ground state's moments on neptunium are the spins alone, without the orbital moments that spin–orbit coupling brings. The real moments on neptunium, and their order, may be quite different, or they may vanish.", "r²SCAN puts the filled 5f levels of neptunium too high and the empty ones too low, so the real gap may be much wider than r²SCAN's.", "With spin–orbit coupling a gap in r²SCAN+rVV10 is usually too narrow, so it needn't be nearer the real one than the gap without.", "r²SCAN+rVV10 can choose the wrong magnetic order, or give one to a crystal that really has none."], "caution": "Some of these results are doubtful; see the notes after them.", "structure": {"cell": {"a": 10.532, "b": 9.938, "c": 8.681, "beta": 110.82}, "sites": [["Np", "4e", 0, 0.0586, 0.25], ["H", "8f", 0.0752, 0.4676, 0.9368], ["H", "8f", 0.1358, 0.4033, 0.786], ["H", "8f", 0.1582, 0.3712, 0.1881], ["H", "8f", 0.1972, 0.3375, 0.4016], ["C", "8f", 0.0731, 0.4812, 0.8112], ["C", "8f", 0.1217, 0.379, 0.2909], ["O", "4e", 0, 0.2946, 0.25], ["O", "8f", 0.1772, 0.0614, 0.3275], ["Cl", "8f", 0, 0.158, 0.5549]], "relaxed_in": "r²SCAN+rVV10", "starting_structure": "a measured one from the Crystallography Open Database"}, "values": {"static_permittivity": 5.32, "electronic_permittivity": 2.82, "ionic_permittivity": 2.49, "refractive_index": 1.68, "principal_refractive_indices": [1.585, 1.676, 1.775], "birefringence": 0.19, "reflectance_below_the_gap": 0.064, "electronic_polarisability_Å3_per_formula_unit": 19.2, "static_permittivity_tensor": [[3.83, 0, -1.93], [0, 3.67, 0], [-1.93, 0, 8.46]], "electronic_permittivity_tensor": [[2.59, 0, -0.2], [0, 2.81, 0], [-0.2, 0, 3.08]], "born_charges_e": [{"site": "Np", "mean": 4.63, "tensor": [[4.32, 0, -0.61], [0, 3.82, 0], [-0.58, 0, 5.76]]}, {"site": "H1", "mean": -0.01, "tensor": [[0.03, 0, 0.05], [-0.06, 0.07, 0.05], [0.09, 0.03, -0.12]]}, {"site": "H2", "mean": 0.06, "tensor": [[0.06, 0.12, -0.01], [0.13, 0, 0.05], [0.05, 0.01, 0.12]]}, {"site": "H3", "mean": -0.02, "tensor": [[-0.01, 0.06, 0.13], [-0.02, 0, -0.07], [0.04, -0.03, -0.06]]}, {"site": "H4", "mean": 0.03, "tensor": [[0.06, 0.11, -0.04], [0.03, -0.04, 0.05], [0, 0.09, 0.06]]}, {"site": "C1", "mean": 0.03, "tensor": [[0.01, -0.02, -0.05], [0.05, -0.1, -0.12], [-0.06, -0.02, 0.17]]}, {"site": "C2", "mean": 0.61, "tensor": [[0.74, 0.33, 0.05], [0.56, 0.8, 0.27], [0.07, 0.07, 0.28]]}, {"site": "O1", "mean": -1.43, "tensor": [[-1.17, 0, -0.03], [0, -2.36, 0], [-0.1, 0, -0.77]]}, {"site": "O2", "mean": -1.02, "tensor": [[-1.89, -0.03, -0.53], [-0.04, -0.43, -0.09], [-0.54, -0.04, -0.74]]}, {"site": "Cl", "mean": -1.26, "tensor": [[-0.57, -0.17, 0.73], [-0.14, -1.02, 0.3], [0.69, 0.38, -2.2]]}], "infrared_active_frequencies_cm-1": [45, 60, 81, 91, 111, 126, 144, 164, 172, 178, 190, 192, 203, 259, 266, 273, 286, 287, 573, 682, 840, 843, 850, 871, 910, 933, 954, 974, 1005, 1044, 1148, 1179, 1183, 1254, 1264, 1305, 1329, 1360, 1372, 1463, 1466, 1489, 1500, 3047, 3047, 3056, 3063, 3123, 3127, 3138, 3139], "permittivity_that_each_adds": [0.0, 0.05, 0.12, 0.0, 0.06, 0.54, 1.04, 0.03, 0.22, 0.0, 0.0, 0.07, 0.05, 0.03, 0.0, 0.03, 0.05, 0.07, 0.0, 0.0, 0.04, 0.0, 0.0, 0.01, 0.0, 0.0, 0.01, 0.05, 0.0, 0.0, 0.0, 0.0, 0.0, 0.0, 0.0, 0.0, 0.0, 0.0, 0.0, 0.0, 0.0, 0.0, 0.0, 0.0, 0.0, 0.0, 0.0, 0.0, 0.0, 0.0, 0.0], "other_optical_frequencies_cm-1": [51, 59, 60, 64, 84, 86, 104, 115, 138, 158, 170, 181, 185, 197, 212, 220, 233, 281, 282, 286, 296, 569, 686, 836, 845, 851, 882, 913, 932, 962, 973, 998, 1046, 1145, 1178, 1185, 1245, 1261, 1306, 1328, 1357, 1374, 1472, 1480, 1486, 1496, 3047, 3048, 3057, 3067, 3124, 3127, 3136, 3138], "highest_polar_longitudinal_frequency_cm-1": 3139}, "ground_state": {"method": "r²SCAN+rVV10", "program": "dft", "energy_above_hull_meV_per_atom": 171, "magnetic_order": "antiferromagnetic", "kind_of_order_is_decided_in_this_method": false}, "notes_on_the_results": {"notes": ["Of the 2.49 that the ions add to the mean permittivity, 1.04 comes from the vibration at 144 cm⁻¹ (kinetic energy 61% Cl, 12% C, 11% H and 10% Np), 0.54 from that at 126 cm⁻¹ (39% C, 27% H, 15% Cl and 11% O) and 0.22 from that at 172 cm⁻¹ (52% Cl, 21% O, 13% C and 11% H). The lowest vibration that adds 0.1 or more is at 81 cm⁻¹ (48% C, 22% Cl and 14% O), and adds 0.12. The polar vibrations' mean frequency, weighted by what each adds and taken over inverse squares, is 142 cm⁻¹. That leaves out those under 81 cm⁻¹, which together add only 0.05.", "The lowest optical vibration's kinetic energy is 77% Cl and 16% O, and the highest one's 91% H.", "Where the gap without exact exchange is narrow or closed, as it is here, HSE06's electronic permittivity can be far off.", "The structure's symmetry forbids piezoelectricity.", "For comparison, the crystal was relaxed again and calculated wholly in PBEsol, with a U of 4 eV on Np, without dispersion forces. Its volume there is 9.9% larger. Its gap on the k-mesh is then 2.07 eV. That gives a mean electronic permittivity of 2.77 and a static one of 4.47, with the lowest vibration at 31 cm⁻¹. That relaxation, and any run in PBEsol with phonons or Berry phases, count in this record's times, but not in its values.", "The remaining notes are on the crystal's structure and ground state.", "Its volume ends 6% smaller than in the measured structure from which it began. The calculation leaves out thermal and zero-point expansion.", "The magnetic order is undecided, since the lowest states are too close to rank with confidence.", "The gap depends on the order: in r²SCAN+rVV10 and on the same k-points, another state, with a net moment of 1.0 μB per formula unit, has a gap that is 0.15 eV narrower."]}, "run_times": {"this_property": ["r²SCAN+rVV10 finite-difference Γ-point phonons with their ground state, 2 runs (36 atoms, spin-polarised): 2.0 h (60 k-points) and 4.3 h (245 k-points) on 16 vCPUs (AMD EPYC).", "r²SCAN+rVV10 single point with Berry-phase polarisation, 55 runs (36 atoms, 5×5×5 k-mesh, spin-polarised): 2.7 to 10 min each on 16 vCPUs, summing to 4.9 h.", "HSE06 single point (36 atoms, 18 k-points, spin-polarised): 4.2 min on 16 vCPUs (AMD EPYC).", "HSE06 DFPT permittivity and Born charges with their ground state, stopped by an error (36 atoms, 18 k-points, spin-polarised): 8.4 min on 32 vCPUs (AMD EPYC).", "HSE06 DFPT permittivity and Born charges with their ground state (36 atoms, 18 k-points, spin-polarised): 25 min on 32 vCPUs (AMD EPYC).", "PBEsol+U single point, 2 runs (36 atoms, 24 k-points, spin-polarised): 33 to 49 s each on 4 vCPUs (AMD EPYC).", "PBEsol+U search for the lowest filling of the orbitals (36 atoms, 9 k-points, spin-polarised, light settings): 51 s on 4 vCPUs (AMD EPYC).", "PBEsol+U relaxation, 2 runs (36 atoms, spin-polarised): 2.0 min (100 k-points, 2 steps) and 5.6 min (24 k-points, 25 steps) on 16 vCPUs (AMD EPYC).", "PBEsol+U single point with band energies, 2 runs (36 atoms, 100 k-points, spin-polarised): 96 s (bands at 81 k-points) and 1.7 min (bands at 58 k-points) on 16 vCPUs (AMD EPYC).", "PBEsol+U DFPT Γ-point phonons, permittivity and Born charges with their ground state (36 atoms, 45 k-points, 96-point k-mesh for the field's response in a reduced basis, spin-polarised): 90 min on 16 vCPUs (AMD EPYC).", "Together these used 225 vCPU-hours."]}}